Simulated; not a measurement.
{"formula": "LaNi2Au3", "space_group": "Imm2", "property": "band gap", "method": {"name": "HSE06, without phonons or spin–orbit coupling, but for the values that name the coupling", "program": "dft", "known_error": "In our tests HSE06 closed several narrow gaps, of up to 0.3 eV, and an optical one of 0.75 eV. A zero can also be false where the real crystal has a lower symmetry."}, "values": {"band_gap_eV": 0.0, "band_gap_with_spin_orbit_eV": 0.0}, "structure": {"cell": {"a": 5.487, "b": 5.29, "c": 7.249}, "sites": [["La", "2a", 0, 0, 0], ["Ni", "4d", 0, 0.2551, 0.3721], ["Au", "2b", 0, 0.5, 0.7277], ["Au", "4c", 0.2489, 0, 0.6145]], "relaxed_in": "r²SCAN", "starting_structure": "a guess, made by putting other elements into a structure that a learned potential had relaxed, and scaling its cell"}, "ground_state": {"method": "r²SCAN", "program": "dft", "energy_above_hull_meV_per_atom": 93, "band_gap_eV": 0.0, "band_gap_with_spin_orbit_eV": 0.0, "magnetic_order": "none"}, "notes_on_the_results": {"notes": ["The valence and conduction bands overlap, by at least 0.51 eV.", "When HSE06 is made self-consistent with spin–orbit coupling, any gap is still under 0.05 eV."]}, "run_times": {"this_property": ["HSE06 single point with band energies (6 atoms, 5×5×5 k-mesh, bands at 11 k-points): 25 s on 16 vCPUs (AMD EPYC).", "HSE06+SOC single point with band energies (6 atoms, 5×5×5 k-mesh, bands at 3 k-points): 3.2 min on 16 vCPUs (AMD EPYC).", "Together these used 58 vCPU-minutes."]}}